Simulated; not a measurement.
{"formula": "Ga3AlO6", "space_group": "R-3", "property": "point defect", "of": {"defect": "interstitial Al"}, "method": {"name": "HSE06 supercell at one k-point, with the atoms relaxed from where r²SCAN left them after a search in PBEsol, and corrected for its size, with r²SCAN's changes of energy in a larger supercell of 220 atoms", "program": "VASP 6.6.1, with our DFT code for the band gap and the permittivities, and pydefect 0.10.1 for the correction", "known_error": "This sort of defect wasn't checked systematically, but donors' levels deeper than 0.1 eV were 0.3 eV from measured ones on average, and anion vacancies' 0.5 eV; those tests had no larger supercell and no relaxation in the hybrid."}, "notes": ["Charges from +3 to +1 were calculated, in a supercell of 80 atoms whose images lie 9.9 Å apart. There, at one mean-value k-point, away from Γ, VASP relaxed 18 defect structures with PBEsol, and then, with r²SCAN, the best at each charge that the defect held. A relaxation stops, often at its first step in the second functional, once it is predicted to gain under 4 meV more in the first or 8 meV in the second, and that gain is counted. One that runs out of steps may have up to 50 meV left. The size correction (after Kumagai and Oba) uses a static permittivity of 11.5 to 16.3 by axis.", "Only its likeliest places were calculated, so a lower one may have been missed. Only the nearest neighbours are listed, so longer bonds may be left out.", "The remaining notes are on the crystal's structure and ground state.", "The gap in r²SCAN is typically 20 to 30% too narrow, by our tests."], "caution": "Some of these results are doubtful; see the notes after them.", "structure": {"cell": {"a": 4.929, "c": 26.675}, "sites": [["Ga", "6c", 0, 0, 0.0737], ["Ga", "6c", 0, 0, 0.1784], ["Ga", "6c", 0, 0, 0.3213], ["Al", "6c", 0, 0, 0.4258], ["O", "18f", 0.001, 0.2994, 0.3759], ["O", "18f", 0.0109, 0.6955, 0.1246]], "relaxed_in": "r²SCAN", "starting_structure": "an ordered model of a disordered alloy, made by putting other elements into a structure from the Materials Project or the Crystallography Open Database and relaxing it with the learned potential PET-OMat"}, "values": {"host_band_gap_eV": 5.29, "stable_charges": [3, 2, 1, 0], "further_charges_may_be_stable": true, "transition_levels": [{"charges": "+3/+2", "above_valence_band_eV": 5.07, "below_conduction_band_eV": 0.22, "kind": "shallow donor"}, {"charges": "+2/+1", "above_valence_band_eV": 5.19, "below_conduction_band_eV": 0.1, "kind": "shallow donor"}, {"charges": "+1/0", "above_valence_band_eV": 5.27, "below_conduction_band_eV": 0.02, "kind": "shallow donor"}]}, "ground_state": {"method": "r²SCAN", "program": "our DFT code", "energy_above_hull_meV_per_atom": 21, "magnetic_order": "none"}, "notes_on_the_results": {"notes": ["VASP then relaxed the perfect cell and four of the defect's structures in HSE06, on the same lattice. The perfect cell's atoms hardly moved. The valence-band top is the perfect cell's highest level, moved by r²SCAN's step from its k-point to the true top. The gap of 5.29 eV is HSE06's by our DFT code on r²SCAN's structure, plus the 0.01 eV by which relaxing widened it at the cell's k-point.", "With r²SCAN, VASP also relaxed the states that are stable or nearly so in a larger supercell, of 220 atoms whose images lie 13.0 Å apart, and corrected them likewise. That changed their energies by +0.05 eV at +3 and 0.00 eV at +2. HSE06 wasn't run in that cell, and its energies at those charges are given the same changes.", "As the Fermi level rises through the gap, the defect's charge goes from +3 to +2, then +1, then 0. (+3/+2) is shallow: no deeper state of its electron was found, and a hydrogen-like model with a calculated band mass of 0.3 free-electron masses binds it by roughly 0.22 eV. (+2/+1) is shallow: no deeper state of its electron was found, and a hydrogen-like model with a calculated band mass of 0.3 free-electron masses binds it by roughly 0.098 eV. (+1/0) is shallow: no supercell had that charge, and a hydrogen-like model with a calculated band mass of 0.3 free-electron masses binds it by roughly 0.024 eV. No negative state was found to be stable in the gap.", "Counting from the valence-band top, the study from r²SCAN's energies, in HSE06's gap of 5.28 eV on r²SCAN's structure, has (+3/+2) at 5.15 eV; (+2/+1) not settled; (+1/0) not settled. That study's energy at a charge of +2 isn't plain r²SCAN's, whose self-interaction tends to spread a carrier. The trapped electron's energy is taken from its orbital, as calculated in the same structure without that carrier. Not all of that study's levels are settled.", "At a charge of +3, it has 6 O at 1.87 Å.", "The defect's own relaxation in HSE06 gained 0.01 eV at +3, 0.04 eV at +2 and 0.03 eV at +1.", "No run was made at a charge of 0, so a deeper state there isn't ruled out. No run was made at a negative charge, since the search stops where PBEsol shows no level of the defect's own for more electrons, so such a state isn't ruled out.", "These further numbers aren't settled. Another state at a charge of +2 isn't counted, since some of the charge is in a band. If it is counted, then by HSE06's own states, at +3, +2 and +1, (+3/+2) lies 0.05 eV inside the conduction band. The energy of so spread an electron depends on the cell. At its one k-point, the perfect crystal's lowest empty level lies 1.07 eV above the conduction-band bottom, and the electron gains up to 0.17 eV by exchange with itself.", "A shallow level's depth isn't the hybrid's own, since the model takes its mass and permittivity from the study in r²SCAN. HSE06 often makes so wide a gap too narrow, by a few tenths of an eV or, in the widest, by over 2 eV, so levels may lie further from one edge or both than is given, and one just inside the true gap may be missed."]}, "run_times": {"this_property": ["Our DFT code, r²SCAN single point (20 atoms, 50 k-points): 4 s on 4 vCPUs (AMD EPYC).", "Our DFT code, HSE06 single point with band energies (20 atoms, 32 k-points, bands at 2 k-points): 32 s on 16 vCPUs (AMD EPYC).", "Our DFT code, r²SCAN single point with band energies (20 atoms, 108 k-points, bands at 4 k-points): 10 s on 4 vCPUs (AMD EPYC).", "Our DFT code, r²SCAN DFPT Γ-point phonons, permittivity and Born charges with their ground state (20 atoms, 50 k-points, further k-points of its own for the field's response): 22 s on 16 vCPUs (AMD EPYC).", "pydefect, finite-size charge corrections, 31 runs: 2 to 6 s each on 4 vCPUs, summing to 72 s.", "Its runs, timed or not, include those on the perfect crystal, and the semilocal search for the defect's structures."]}}